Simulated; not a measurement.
{"material": "amorphous P₀.₈Ti₀.₂O₂.₄ on Si", "family": "amorphous insulators on silicon, germanium and other cubic channels", "design": {"channel": "Si", "host": "P", "guest": "Ti", "share": 0.2, "nitrogen": 0}, "what": "one periodic stack of amorphous P₀.₈Ti₀.₂O₂.₄ and Si(001), with two interfaces", "formula": "Ti7O100P28Si88", "method": "A stack is periodic, with two abrupt interfaces on Si(001), and has no native oxide, interlayer, hydrogen or fixed charge. The insulator has just enough extra anions to take the electrons of the faces' cut bonds. The insulator was melted and quenched between the faces by the learned potential PET-MAD, with every mass set to 25 u, under restraints that keep the channel whole, its back bonds free of anions, the anions apart and the film unpolarised. Then r²SCAN relaxed it for up to about eight steps at one k-point, with the channel's inner planes held, and lined up the two sides by the potentials at their atoms. The insulator's edges are medians over 6 cells of the glass alone, which PET-MAD quenched and r²SCAN relaxed. They are from PBE0 with 1/ε∞ of exact exchange, in one snapshot of PET-MAD's zero-point and 300 K vibrations. The channel's edges are HSE06's at r²SCAN's lattice, with the valence edge raised as spin–orbit coupling raises r²SCAN's. The code is our DFT code, but for the channel's lattice and spin–orbit shift and the glass's ε∞, which are VASP's.", "check_against_measurements": {"summary": "This method failed its check, against internal photoemission from one group on 12 channels and photoemission from seven groups on silicon. Between channels, a change in the insulator's conduction edge over the channel's valence edge was 0.68 eV off (root mean square), where 0.5 was allowed and predicting no change gives 0.70. A change of insulator was 0.69 eV off for electrons, against 0.64, and 0.87 for holes, against 0.92. Without silica, both were about twice as far off as predicting no change. Against internal photoemission, the conduction edges of insulators other than silica lay 0.5 eV too low on silicon, on average, and 0.5 eV too high on germanium. Barriers for holes were 0.7 eV too high on average, and Al₂O₃'s and HfO₂'s on silicon 0.9 to 2.3 eV too high. Nine of the alloy channels weren't compared, SiGe among them. The channel's gap, which the barrier for electrons subtracts, is unchecked, as are the density, the permittivity and the bonds.", "properties": {}}, "caveats": ["The potential feels no long-range field, and it sets where the ions near the interface end up, and so the interface's dipole. Melting eight pairs again in r²SCAN moved their mean barriers by up to 0.7 eV, and the standard errors leave that out.", "A stack has a gap if r²SCAN gives it over 0.3 eV at its one k-point. The others are averaged in, and the mean is unsound if they are the majority.", "By our own rule, a cell is partly crystallised if its cations' strongest Bragg peak is over half a perfect crystal's. Glassy ones have 0.15 to 0.4 of it, and some lie between.", "The hybrid's gaps of these glasses can miss those of real films by about 2 eV either way. Silica's is 9.9 eV against a measured 8.9 (Afanas'ev and Stesmans, 2000)."], "this_stack": {"electron_barrier_ev": null, "hole_barrier_ev": null, "r2scan_gap_at_one_k_point_ev": 0.005}, "mean_of_all_stacks": {"electron_barrier_ev": null, "hole_barrier_ev": null, "percent_with_a_gap": 0.0}, "partly_crystallised": false, "strongest_bragg_peak_of_the_cations": 0.249, "mean_atom_of_the_channel_faces": {"bonds_to_insulator_anions": 2.188, "bonds_to_insulator_cations": 0.0, "bonds_along_the_face": 0.0, "share_with_under_four_bonds": 0.0}, "largest_force_left_ev_angstrom": 0.099, "quench_ps": 14.1, "structure_from_learned_potential": {"lattice_angstrom": [[10.88, 0.0, 0.0], [0.0, 10.88, 0.0], [0.0, 0.0, 33.507]], "sites_fractional": [["Si", 0.981, 0.9553, 0.4046], ["Si", 0.2809, 0.259, 0.4144], ["Si", 0.0101, 0.4993, 0.4088], ["Si", 0.3486, 0.7936, 0.4201], ["Si", 0.5045, 0.0185, 0.3979], ["Si", 0.7171, 0.2106, 0.4109], ["Si", 0.4784, 0.4801, 0.4018], ["Si", 0.766, 0.7664, 0.4023], ["Si", 0.1384, 0.3742, 0.3692], ["Si", 0.3683, 0.1364, 0.3623], ["Si", 0.1369, 0.8621, 0.3665], ["Si", 0.3772, 0.6411, 0.3675], ["Si", 0.6281, 0.3665, 0.3675], ["Si", 0.8759, 0.1192, 0.3699], ["Si", 0.628, 0.8787, 0.3625], ["Si", 0.8766, 0.6168, 0.3667], ["Si", 0.0022, 0.252, 0.3285], ["Si", 0.2457, 0.9989, 0.3252], ["Si", 0.0024, 0.7481, 0.3259], ["Si", 0.2499, 0.5061, 0.3267], ["Si", 0.5012, 0.2533, 0.3237], ["Si", 0.7554, 0.0044, 0.3242], ["Si", 0.5027, 0.7517, 0.3239], ["Si", 0.7491, 0.4961, 0.326], ["Si", 0.125, 0.125, 0.2841], ["Si", 0.375, 0.375, 0.2841], ["Si", 0.125, 0.625, 0.2841], ["Si", 0.375, 0.875, 0.2841], ["Si", 0.625, 0.125, 0.2841], ["Si", 0.875, 0.375, 0.2841], ["Si", 0.625, 0.625, 0.2841], ["Si", 0.875, 0.875, 0.2841], ["Si", 0.0, 0.0, 0.2435], ["Si", 0.25, 0.25, 0.2435], ["Si", 0.0, 0.5, 0.2435], ["Si", 0.25, 0.75, 0.2435], ["Si", 0.5, 0.0, 0.2435], ["Si", 0.75, 0.25, 0.2435], ["Si", 0.5, 0.5, 0.2435], ["Si", 0.75, 0.75, 0.2435], ["Si", 0.125, 0.375, 0.2029], ["Si", 0.375, 0.125, 0.2029], ["Si", 0.125, 0.875, 0.2029], ["Si", 0.375, 0.625, 0.2029], ["Si", 0.625, 0.375, 0.2029], ["Si", 0.875, 0.125, 0.2029], ["Si", 0.625, 0.875, 0.2029], ["Si", 0.875, 0.625, 0.2029], ["Si", 0.0, 0.25, 0.1623], ["Si", 0.25, 0.0, 0.1623], ["Si", 0.0, 0.75, 0.1623], ["Si", 0.25, 0.5, 0.1623], ["Si", 0.5, 0.25, 0.1623], ["Si", 0.75, 0.0, 0.1623], ["Si", 0.5, 0.75, 0.1623], ["Si", 0.75, 0.5, 0.1623], ["Si", 0.125, 0.125, 0.1218], ["Si", 0.375, 0.375, 0.1218], ["Si", 0.125, 0.625, 0.1218], ["Si", 0.375, 0.875, 0.1218], ["Si", 0.625, 0.125, 0.1218], ["Si", 0.875, 0.375, 0.1218], ["Si", 0.625, 0.625, 0.1218], ["Si", 0.875, 0.875, 0.1218], ["Si", 0.0024, 0.994, 0.0838], ["Si", 0.2556, 0.2489, 0.0804], ["Si", 0.9979, 0.497, 0.0811], ["Si", 0.2585, 0.7446, 0.0814], ["Si", 0.5031, 0.9947, 0.0787], ["Si", 0.7524, 0.2489, 0.0812], ["Si", 0.5031, 0.4941, 0.081], ["Si", 0.7519, 0.7506, 0.0788], ["Si", 0.1257, 0.3736, 0.041], ["Si", 0.3805, 0.1236, 0.0382], ["Si", 0.1272, 0.8703, 0.0449], ["Si", 0.3821, 0.6188, 0.0392], ["Si", 0.618, 0.3609, 0.0408], ["Si", 0.8792, 0.115, 0.0438], ["Si", 0.6279, 0.8711, 0.034], ["Si", 0.8731, 0.6167, 0.0387], ["Si", 0.0221, 0.2193, 0.0057], ["Si", 0.2229, 0.014, 0.0032], ["Si", 0.0359, 0.7179, 0.0055], ["Si", 0.2345, 0.5124, 0.0006], ["Si", 0.5264, 0.2024, 0.9889], ["Si", 0.7502, 0.0182, 0.9973], ["Si", 0.5153, 0.7234, 0.9939], ["Si", 0.7146, 0.5111, 0.0016], ["P", 0.8706, 0.8325, 0.9399], ["Ti", 0.062, 0.3139, 0.5301], ["O", 0.0462, 0.7427, 0.7651], ["O", 0.8731, 0.745, 0.6839], ["O", 0.1862, 0.0228, 0.7266], ["O", 0.2576, 0.9302, 0.9643], ["P", 0.5797, 0.7175, 0.6204], ["P", 0.0863, 0.0469, 0.6983], ["O", 0.1204, 0.3505, 0.6703], ["P", 0.3868, 0.377, 0.9337], ["P", 0.1121, 0.8286, 0.7962], ["O", 0.9486, 0.8508, 0.898], ["Ti", 0.3184, 0.6098, 0.5997], ["P", 0.8394, 0.3828, 0.4706], ["O", 0.23, 0.7731, 0.45], ["O", 0.7109, 0.4553, 0.7448], ["O", 0.0069, 0.1608, 0.7059], ["O", 0.7311, 0.5676, 0.6841], ["O", 0.1769, 0.6466, 0.5747], ["O", 0.3678, 0.2805, 0.8077], ["O", 0.4895, 0.818, 0.7976], ["O", 0.3927, 0.1671, 0.7519], ["Ti", 0.3884, 0.7235, 0.7617], ["P", 0.9967, 0.8141, 0.6711], ["P", 0.4866, 0.247, 0.7802], ["O", 0.4167, 0.603, 0.5527], ["O", 0.2807, 0.4301, 0.9614], ["O", 0.6903, 0.7141, 0.443], ["P", 0.4295, 0.1323, 0.9104], ["O", 0.6081, 0.1079, 0.421], ["O", 0.6324, 0.3525, 0.6811], ["O", 0.5817, 0.7434, 0.5746], ["O", 0.7209, 0.5028, 0.8768], ["O", 0.2435, 0.6363, 0.7424], ["O", 0.6376, 0.5152, 0.561], ["O", 0.1166, 0.6907, 0.5046], ["O", 0.158, 0.6405, 0.9912], ["O", 0.776, 0.4355, 0.9626], ["P", 0.1035, 0.1015, 0.467], ["O", 0.0933, 0.4808, 0.5325], ["P", 0.913, 0.4046, 0.953], ["O", 0.7186, 0.72, 0.6318], ["O", 0.0193, 0.8289, 0.6291], ["O", 0.9977, 0.493, 0.9717], ["O", 0.8369, 0.338, 0.8316], ["P", 0.0502, 0.7547, 0.8835], ["P", 0.2748, 0.2145, 0.7765], ["O", 0.4148, 0.1337, 0.5268], ["O", 0.8649, 0.3796, 0.6931], ["O", 0.0825, 0.2885, 0.5844], ["O", 0.8981, 0.3502, 0.5109], ["P", 0.1091, 0.6498, 0.7318], ["O", 0.405, 0.8046, 0.7077], ["O", 0.3091, 0.7471, 0.6402], ["O", 0.9229, 0.3958, 0.9072], ["P", 0.6885, 0.5736, 0.8397], ["O", 0.3568, 0.0144, 0.899], ["O", 0.1722, 0.7757, 0.9029], ["O", 0.4101, 0.7885, 0.8707], ["O", 0.2261, 0.273, 0.5168], ["O", 0.1283, 0.0478, 0.6532], ["O", 0.9479, 0.6561, 0.5551], ["O", 0.1076, 0.0306, 0.8643], ["O", 0.3321, 0.2476, 0.9176], ["O", 0.2453, 0.9765, 0.5907], ["O", 0.6, 0.1938, 0.7939], ["O", 0.0352, 0.9894, 0.4504], ["O", 0.3488, 0.9708, 0.6596], ["O", 0.2751, 0.5502, 0.4685], ["P", 0.4654, 0.7333, 0.8346], ["O", 0.1013, 0.7332, 0.6935], ["O", 0.5025, 0.6087, 0.63], ["O", 0.7697, 0.7462, 0.9347], ["P", 0.9562, 0.3187, 0.809], ["O", 0.8311, 0.9616, 0.9566], ["O", 0.4656, 0.1035, 0.9548], ["O", 0.2235, 0.0582, 0.4889], ["O", 0.6126, 0.6101, 0.9852], ["P", 0.2557, 0.041, 0.6282], ["O", 0.2219, 0.1096, 0.8036], ["P", 0.5846, 0.4877, 0.7634], ["O", 0.9879, 0.9339, 0.698], ["P", 0.0702, 0.6174, 0.5437], ["P", 0.733, 0.4247, 0.6968], ["O", 0.5252, 0.8341, 0.6431], ["P", 0.3897, 0.8333, 0.6637], ["Ti", 0.9007, 0.4846, 0.862], ["O", 0.1422, 0.1823, 0.4311], ["O", 0.7609, 0.4916, 0.4699], ["O", 0.5868, 0.669, 0.5059], ["O", 0.9969, 0.6266, 0.8844], ["O", 0.0722, 0.6122, 0.4362], ["O", 0.4893, 0.3338, 0.9644], ["O", 0.2951, 0.1773, 0.6297], ["O", 0.5275, 0.1682, 0.8831], ["O", 0.6657, 0.1382, 0.9863], ["O", 0.0228, 0.1659, 0.4969], ["P", 0.0946, 0.0717, 0.8236], ["O", 0.5993, 0.6832, 0.8478], ["O", 0.2832, 0.4575, 0.6143], ["Ti", 0.021, 0.3357, 0.7127], ["O", 0.539, 0.5337, 0.4455], ["O", 0.9398, 0.2701, 0.967], ["O", 0.0511, 0.9612, 0.7939], ["O", 0.2468, 0.8313, 0.7901], ["O", 0.3545, 0.2181, 0.4579], ["O", 0.4274, 0.4643, 0.9036], ["Ti", 0.194, 0.3183, 0.6223], ["P", 0.3173, 0.1738, 0.5004], ["O", 0.063, 0.7795, 0.8365], ["O", 0.8115, 0.6071, 0.8216], ["O", 0.4657, 0.748, 0.4508], ["O", 0.3945, 0.9368, 0.4207], ["O", 0.5246, 0.6012, 0.7473], ["O", 0.3742, 0.381, 0.4108], ["O", 0.6095, 0.4893, 0.8093], ["O", 0.8705, 0.861, 0.4188], ["O", 0.4461, 0.7791, 0.954], ["O", 0.0398, 0.4139, 0.8295], ["O", 0.0028, 0.1779, 0.8157], ["O", 0.185, 0.2902, 0.7551], ["O", 0.9815, 0.7915, 0.9659], ["O", 0.7727, 0.2621, 0.4538], ["P", 0.8185, 0.6397, 0.655], ["O", 0.9519, 0.3972, 0.4401], ["Ti", 0.3304, 0.8588, 0.9223], ["O", 0.0401, 0.5334, 0.7289], ["P", 0.5712, 0.6619, 0.4601], ["P", 0.5575, 0.6138, 0.5485], ["O", 0.9085, 0.5678, 0.6339], ["O", 0.1214, 0.1182, 0.9891], ["P", 0.1809, 0.6452, 0.4651], ["O", 0.9446, 0.3291, 0.7647], ["O", 0.3902, 0.6322, 0.8133], ["O", 0.4975, 0.3757, 0.7567]]}, "structure_after_r2scan": {"lattice_angstrom": [[10.88, 0.0, 0.0], [0.0, 10.88, 0.0], [0.0, 0.0, 33.507]], "sites_fractional": [["Si", 0.9771, 0.9569, 0.4051], ["Si", 0.2772, 0.2651, 0.4118], ["Si", 0.0081, 0.5039, 0.4065], ["Si", 0.3653, 0.7883, 0.4236], ["Si", 0.51, 0.0184, 0.3976], ["Si", 0.7178, 0.2136, 0.4095], ["Si", 0.4815, 0.4822, 0.4008], ["Si", 0.7638, 0.7676, 0.4021], ["Si", 0.138, 0.3788, 0.3688], ["Si", 0.3694, 0.1348, 0.3635], ["Si", 0.1257, 0.8676, 0.3637], ["Si", 0.3824, 0.6474, 0.368], ["Si", 0.6284, 0.3672, 0.3662], ["Si", 0.8777, 0.1218, 0.3696], ["Si", 0.631, 0.8808, 0.3618], ["Si", 0.8709, 0.617, 0.3664], ["Si", 0.0039, 0.2537, 0.328], ["Si", 0.2481, 0.9995, 0.3252], ["Si", 0.9978, 0.7452, 0.325], ["Si", 0.2525, 0.5092, 0.3269], ["Si", 0.5001, 0.2517, 0.3237], ["Si", 0.7581, 0.0063, 0.3239], ["Si", 0.5054, 0.7546, 0.3235], ["Si", 0.748, 0.4957, 0.325], ["Si", 0.125, 0.125, 0.2841], ["Si", 0.375, 0.375, 0.2841], ["Si", 0.125, 0.625, 0.2841], ["Si", 0.375, 0.875, 0.2841], ["Si", 0.625, 0.125, 0.2841], ["Si", 0.875, 0.375, 0.2841], ["Si", 0.625, 0.625, 0.2841], ["Si", 0.875, 0.875, 0.2841], ["Si", 0.0, 0.0, 0.2435], ["Si", 0.25, 0.25, 0.2435], ["Si", 0.0, 0.5, 0.2435], ["Si", 0.25, 0.75, 0.2435], ["Si", 0.5, 0.0, 0.2435], ["Si", 0.75, 0.25, 0.2435], ["Si", 0.5, 0.5, 0.2435], ["Si", 0.75, 0.75, 0.2435], ["Si", 0.125, 0.375, 0.2029], ["Si", 0.375, 0.125, 0.2029], ["Si", 0.125, 0.875, 0.2029], ["Si", 0.375, 0.625, 0.2029], ["Si", 0.625, 0.375, 0.2029], ["Si", 0.875, 0.125, 0.2029], ["Si", 0.625, 0.875, 0.2029], ["Si", 0.875, 0.625, 0.2029], ["Si", 0.0, 0.25, 0.1623], ["Si", 0.25, 0.0, 0.1623], ["Si", 0.0, 0.75, 0.1623], ["Si", 0.25, 0.5, 0.1623], ["Si", 0.5, 0.25, 0.1623], ["Si", 0.75, 0.0, 0.1623], ["Si", 0.5, 0.75, 0.1623], ["Si", 0.75, 0.5, 0.1623], ["Si", 0.125, 0.125, 0.1218], ["Si", 0.375, 0.375, 0.1218], ["Si", 0.125, 0.625, 0.1218], ["Si", 0.375, 0.875, 0.1218], ["Si", 0.625, 0.125, 0.1218], ["Si", 0.875, 0.375, 0.1218], ["Si", 0.625, 0.625, 0.1218], ["Si", 0.875, 0.875, 0.1218], ["Si", 0.9995, 0.9968, 0.084], ["Si", 0.2543, 0.2496, 0.0802], ["Si", 0.9967, 0.4976, 0.0812], ["Si", 0.2567, 0.7458, 0.0817], ["Si", 0.5008, 0.9965, 0.0787], ["Si", 0.7504, 0.2508, 0.0813], ["Si", 0.5018, 0.4946, 0.081], ["Si", 0.7506, 0.7518, 0.079], ["Si", 0.1232, 0.3739, 0.0408], ["Si", 0.3772, 0.1236, 0.0378], ["Si", 0.1221, 0.8702, 0.0459], ["Si", 0.3792, 0.6195, 0.0394], ["Si", 0.6142, 0.3592, 0.04], ["Si", 0.8764, 0.1179, 0.0436], ["Si", 0.6249, 0.8725, 0.0344], ["Si", 0.8697, 0.6167, 0.0391], ["Si", 0.0194, 0.2202, 0.005], ["Si", 0.2172, 0.0141, 0.005], ["Si", 0.0303, 0.7198, 0.0064], ["Si", 0.2294, 0.5161, 0.0012], ["Si", 0.5219, 0.2096, 0.9907], ["Si", 0.7441, 0.0218, 0.9982], ["Si", 0.5136, 0.7237, 0.9949], ["Si", 0.7113, 0.512, 0.0027], ["P", 0.8632, 0.8354, 0.9414], ["Ti", 0.0576, 0.3209, 0.5289], ["O", 0.0327, 0.749, 0.7668], ["O", 0.8642, 0.753, 0.685], ["O", 0.1728, 0.045, 0.7241], ["O", 0.252, 0.9261, 0.9671], ["P", 0.5672, 0.7336, 0.6204], ["P", 0.0686, 0.0614, 0.6968], ["O", 0.0976, 0.363, 0.6684], ["P", 0.3769, 0.3788, 0.9341], ["P", 0.0977, 0.8399, 0.7971], ["O", 0.9419, 0.8554, 0.8993], ["Ti", 0.3125, 0.6184, 0.5982], ["P", 0.8407, 0.3887, 0.4686], ["O", 0.232, 0.7777, 0.4469], ["O", 0.6908, 0.4618, 0.745], ["O", 0.984, 0.1695, 0.7034], ["O", 0.7165, 0.5808, 0.6856], ["O", 0.1778, 0.6566, 0.5694], ["O", 0.3285, 0.3079, 0.8054], ["O", 0.4746, 0.8366, 0.7992], ["O", 0.3653, 0.1959, 0.7503], ["Ti", 0.377, 0.7437, 0.7617], ["P", 0.9897, 0.8191, 0.6723], ["P", 0.453, 0.2759, 0.7806], ["O", 0.4198, 0.6029, 0.5525], ["O", 0.2723, 0.4382, 0.9607], ["O", 0.6848, 0.719, 0.4428], ["P", 0.4165, 0.1352, 0.9117], ["O", 0.6111, 0.1104, 0.4207], ["O", 0.6074, 0.3721, 0.6802], ["O", 0.5816, 0.7471, 0.5743], ["O", 0.7072, 0.5172, 0.8771], ["O", 0.2318, 0.644, 0.7443], ["O", 0.6383, 0.5157, 0.5674], ["O", 0.111, 0.697, 0.5003], ["O", 0.1521, 0.6434, 0.9909], ["O", 0.7711, 0.4326, 0.964], ["P", 0.1023, 0.1071, 0.4654], ["O", 0.0934, 0.4881, 0.5286], ["P", 0.9072, 0.4059, 0.953], ["O", 0.7008, 0.7417, 0.6366], ["O", 0.0143, 0.8303, 0.6303], ["O", 0.9933, 0.4967, 0.9693], ["O", 0.8096, 0.3481, 0.8317], ["P", 0.0423, 0.7597, 0.8847], ["P", 0.2431, 0.2366, 0.7734], ["O", 0.417, 0.1431, 0.5235], ["O", 0.8417, 0.3891, 0.6929], ["O", 0.0664, 0.2999, 0.5831], ["O", 0.8943, 0.3571, 0.5097], ["P", 0.098, 0.6566, 0.7343], ["O", 0.3882, 0.8178, 0.704], ["O", 0.2935, 0.759, 0.6364], ["O", 0.9082, 0.4007, 0.9065], ["P", 0.6776, 0.5887, 0.8399], ["O", 0.3423, 0.0163, 0.9023], ["O", 0.1648, 0.7772, 0.9036], ["O", 0.4028, 0.7977, 0.8724], ["O", 0.2232, 0.2777, 0.5182], ["O", 0.1073, 0.0588, 0.651], ["O", 0.9473, 0.6615, 0.5523], ["O", 0.0991, 0.0426, 0.8625], ["O", 0.3185, 0.2483, 0.9204], ["O", 0.2225, 0.9983, 0.5874], ["O", 0.5635, 0.2209, 0.7957], ["O", 0.0354, 0.9917, 0.4503], ["O", 0.3273, 0.9831, 0.6561], ["O", 0.2684, 0.5527, 0.4647], ["P", 0.454, 0.7478, 0.835], ["O", 0.0911, 0.739, 0.6953], ["O", 0.4902, 0.6251, 0.6305], ["O", 0.7637, 0.7482, 0.9349], ["P", 0.9256, 0.3231, 0.8084], ["O", 0.8232, 0.9649, 0.9571], ["O", 0.4648, 0.1093, 0.9545], ["O", 0.2224, 0.0665, 0.4877], ["O", 0.6109, 0.6109, 0.9852], ["P", 0.2339, 0.0565, 0.626], ["O", 0.1888, 0.1321, 0.7993], ["P", 0.5693, 0.5076, 0.7641], ["O", 0.979, 0.9406, 0.698], ["P", 0.0692, 0.6242, 0.5399], ["P", 0.7122, 0.4357, 0.6969], ["O", 0.5057, 0.853, 0.6386], ["P", 0.371, 0.8466, 0.6606], ["Ti", 0.8868, 0.4923, 0.8626], ["O", 0.1393, 0.183, 0.4286], ["O", 0.7647, 0.4992, 0.4665], ["O", 0.6026, 0.6514, 0.5076], ["O", 0.9882, 0.6316, 0.8833], ["O", 0.0697, 0.6222, 0.4318], ["O", 0.4799, 0.3389, 0.9644], ["O", 0.2745, 0.1918, 0.6294], ["O", 0.5036, 0.1709, 0.8807], ["O", 0.661, 0.1407, 0.9861], ["O", 0.0213, 0.1746, 0.4945], ["P", 0.0703, 0.0828, 0.8226], ["O", 0.5925, 0.7014, 0.8462], ["O", 0.2712, 0.4709, 0.6147], ["Ti", 0.0025, 0.349, 0.7129], ["O", 0.5399, 0.532, 0.4451], ["O", 0.94, 0.2714, 0.9652], ["O", 0.0299, 0.9694, 0.7935], ["O", 0.2306, 0.849, 0.7889], ["O", 0.3454, 0.2331, 0.4571], ["O", 0.4153, 0.4593, 0.9017], ["Ti", 0.1751, 0.3335, 0.6221], ["P", 0.3144, 0.1832, 0.4993], ["O", 0.0552, 0.7918, 0.8378], ["O", 0.801, 0.6168, 0.8213], ["O", 0.4634, 0.7409, 0.4592], ["O", 0.4092, 0.931, 0.4225], ["O", 0.5213, 0.6246, 0.7473], ["O", 0.3759, 0.3846, 0.4081], ["O", 0.597, 0.5051, 0.8096], ["O", 0.8689, 0.8611, 0.4193], ["O", 0.4437, 0.7789, 0.9548], ["O", 0.0158, 0.4152, 0.8274], ["O", 0.9684, 0.1803, 0.8169], ["O", 0.156, 0.3117, 0.7506], ["O", 0.9743, 0.7948, 0.967], ["O", 0.7741, 0.2689, 0.4519], ["P", 0.8017, 0.6525, 0.6562], ["O", 0.9572, 0.4022, 0.4397], ["Ti", 0.3246, 0.859, 0.9249], ["O", 0.0249, 0.5426, 0.7302], ["P", 0.5751, 0.6564, 0.4623], ["P", 0.5608, 0.6109, 0.551], ["O", 0.8842, 0.5829, 0.6314], ["O", 0.1183, 0.1183, 0.9887], ["P", 0.1774, 0.651, 0.4614], ["O", 0.9148, 0.3277, 0.7641], ["O", 0.3808, 0.6469, 0.8138], ["O", 0.4697, 0.4046, 0.758]]}, "definitions": "The barrier for holes is the channel's valence edge less the insulator's, and that for electrons is the insulator's conduction edge less the channel's. By our own rule, the glass's valence edge passes over one filled level for every 20 anions, which in oxides usually puts it 0.2 to 0.7 eV under the highest, and with nitrogen can put it further. Its conduction edge passes over up to as many empty levels that are spread over fewer than ten atoms.", "notes_on_the_results": {"why_null": "Most of this design's stacks have no gap, so charge can cross their interfaces and pin the line-up. The mean barriers are left null, as are those of each stack with no gap."}, "run_times": ["r²SCAN and HSE06 on the channel's crystal in our DFT code (8 atoms): 26 s on 16 vCPUs (Intel Xeon).", "melt, quench and vibrations of the glass with PET-MAD, 6 runs (102 atoms): 965 to 1,821 s each on 4 vCPUs (AMD EPYC, Intel Xeon).", "r²SCAN relaxation of the glass in our DFT code, 6 runs (102 atoms): 288 to 1,166 s each on 16 vCPUs (AMD EPYC, Intel Xeon).", "levels of the glass in our DFT code, once with HSE06 and twice with dielectric-dependent PBE0, 6 runs (102 atoms): 188 to 646 s each on 16 vCPUs (AMD EPYC, Intel Xeon).", "melt and quench of the insulator on the channel with PET-MAD, 10 runs (223 atoms): 988 to 1,651 s each on 16 vCPUs (AMD EPYC).", "r²SCAN relaxation of the stack in our DFT code, 10 runs (223 atoms): 173 to 379 s each on 16 vCPUs (AMD EPYC, Intel Xeon)."]}